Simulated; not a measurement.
{"formula": "Ca2ZnO3", "space_group": "Cmc2_1", "property": "second-order optical susceptibility", "method": {"name": "r²SCAN perturbation theory to third order, for the electrons at low frequency with the ions held", "program": "The DFT code, with our own scripts for the figures over directions", "known_error": "In our tests on 17 crystals with gaps over 1.5 eV in r²SCAN, a main entry was typically 15% from the one measured with infrared light and at worst 3 times it, in NaNO₂, and small entries were far rougher."}, "notes": ["The response has local fields but no excitons, and keeps r²SCAN's own gap, which is about 3.1 eV on its k-mesh, though a mesh can miss the band edges.", "d is half of χ⁽²⁾, in Voigt's notation with x, y and z along a, b and c. Symmetry, and Kleinman's at low frequency, gives the entries that aren't listed, and all change sign in the inverted crystal.", "A powder's d is Kurtz and Perry's root mean square over orientations, which ignores phase matching. The largest d is a size, without its sign.", "r²SCAN can make the gap of an oxide of Zn far too narrow and the electrons' response too large, as in our tests it made ZnO's d₃₃ three times what Zu et al. (arXiv:2304.14532) measured.", "The remaining notes are on the crystal's structure and ground state.", "The gap in r²SCAN is typically 20 to 30% too narrow, by our tests."], "values": {"powder_d_pm_per_V": 1.72, "largest_d_with_pump_and_harmonic_polarised_alike_pm_per_V": 3.92, "light_polarised_for_that_d": "along c", "d_pm_per_V": {"d33": 3.92, "d31": 0.22, "d32": 0.1}, "refractive_indices_for_light_polarised": {"along a": 1.849, "along b": 1.834, "along c": 1.854}, "miller_ratio_pm_per_V": 0.123}, "structure": {"cell": {"a": 11.246, "b": 6.483, "c": 4.83}, "sites": [["Ca", "8b", 0.1601, 0.1772, 0], ["Zn", "4a", 0, 0.3382, 0.4701], ["O", "4a", 0, 0.3683, 0.051], ["O", "8b", 0.1536, 0.1766, 0.5095]], "relaxed_in": "r²SCAN", "starting_structure": "a calculated one from the Alexandria database"}, "ground_state": {"method": "r²SCAN", "program": "dft", "energy_above_hull_meV_per_atom": 100, "magnetic_order": "none"}, "notes_on_the_results": {"notes": ["Miller's ratio is the powder's d over the cube of the mean linear susceptibility. The run bounds its own numerical error at 0.01 pm/V in an entry of d."]}, "run_times": {"this_property": ["r²SCAN DFPT Raman tensors and χ⁽²⁾ with their ground state (12 atoms, 36 k-points, 80-point k-mesh for the density and further k-points of its own for the field's response): 45 s on 16 vCPUs (AMD EPYC)."]}}